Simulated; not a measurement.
{"formula": "Ca2BiCrO6", "space_group": "P2_1/m", "property": "magnetic ground state among collinear orders", "method": {"name": "r²SCAN+U (U = 1 eV on Cr)", "program": "dft", "known_error": "On oxides and halides with a U in our tests, it told rightly whether a magnet has a net moment or is an antiferromagnet in 158 of 184, missed measured ordered moments by 0.3 μB on average, and gave an order to 10 of 11 that really have none. Its competing phases and elements may have used any of our builds. Put on one zero, their energies agreed within 0.13 meV per atom in nine of ten, but about one magnetic run in fifty ended in another state."}, "notes": ["The moments are spins alone, and a site's is that within a sphere whose radius is about 0.4 of its atom's shortest bond.", "The values with spin–orbit coupling rest on a further run, with no atom moved and the spins started along c. All the others leave it out.", "In our tests on oxides, the gap in r²SCAN with a U missed measured ones by 0.5 eV on average, and was about as often too wide as too narrow."], "caution": "Some of these results are doubtful; see the notes after them.", "values": {"magnetic_order": "antiferromagnetic", "kind_of_order_is_decided_in_this_method": true, "net_moment_μB_per_formula_unit": 0.0, "site_moments_μB": {"Cr": [2.44, -2.44]}, "with_spin_orbit": {"sizes_of_spin_moments_μB": {"Cr": 2.44}}, "without_it_on_the_same_k_points": {"sizes_of_spin_moments_μB": {"Cr": 2.44}}, "list_of_orders": [{"order": "the ground state's order (spins opposed in all of the Cr–Cr pairs at 3.98 Å, none at 5.44 Å and none at 5.65 Å)", "energy_meV_per_magnetic_atom": -1.3}, {"order": "spins opposed in all of the Cr–Cr pairs at 3.98 Å, all at 5.44 Å and none at 5.65 Å", "energy_meV_per_magnetic_atom": -0.8}, {"order": "spins opposed in none of the Cr–Cr pairs at 3.98 Å, none at 5.44 Å and all at 5.65 Å", "energy_meV_per_magnetic_atom": -0.8}, {"order": "spins opposed in half of the Cr–Cr pairs at 3.98 Å, none at 5.44 Å and none at 5.65 Å", "energy_meV_per_magnetic_atom": -0.2}, {"order": "parallel spins", "energy_meV_per_magnetic_atom": 0}]}, "structure": {"cell": {"a": 5.441, "b": 7.956, "c": 5.654, "beta": 89.84}, "sites": [["Ca", "2e", 0.0198, 0.25, 0.4243], ["Ca", "2e", 0.4917, 0.25, 0.9542], ["Cr", "2a", 0, 0, 0], ["Bi", "2d", 0.5, 0, 0.5], ["O", "2e", 0.614, 0.25, 0.542], ["O", "2e", 0.9052, 0.25, 0.0328], ["O", "4f", 0.1912, 0.0554, 0.7034], ["O", "4f", 0.2983, 0.056, 0.1963]], "relaxed_in": "r²SCAN+U (U = 1 eV on Cr)", "starting_structure": "a guess, made by putting other elements into a known structure and scaling its cell"}, "ground_state": {"method": "r²SCAN+U", "program": "dft", "energy_above_hull_meV_per_atom": 117}, "notes_on_the_results": {"notes": ["By their coarse meshes of k-points, the list's energies can be several meV off.", "The crystal lies 117 meV per atom above another structure of this formula, one from OQMD in space group Cmc2_1.", "Spins are opposed in all of the Cr–Cr pairs at 3.98 Å and in none at 5.44 Å. The spins form alternating (010) layers, 4.0 Å apart. The pairs that O bridges at over 140° are Cr–O–Cr at 3.98 Å (149°), all opposed.", "This is the lowest state found from 13 collinear starts. The list's distances and energies, per Cr, are from rougher runs with fewer k-points, on the structure relaxed from parallel spins. With the full k-points, and relaxed only where that promised a gain, this state lies 1.3 meV per Cr below parallel spins. Relaxing this order promised next to no gain, so its structure is the one to which the parallel start relaxed. The list leaves out further states, from 0.0 up."]}}